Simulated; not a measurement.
{"title": "HF breaking the last Si–N back bond of (*N)SiF₃, on β-Si₃N₄(0001) with 6.0 F and 6.0 NH per nm² (after 2 HF)", "sort": "cleavage of the last back bond", "process": "chemical etching, by neutral molecules or atoms in a vacuum, with no ions, light or solvent", "equation": "(*N)SiF₃ + HF(g) → *NH + SiF₄(g)", "notation": "A star marks an atom that is bound to the rest of the solid, a dot a dangling bond, and (g) one molecule or atom in the gas.", "surface": "β-Si₃N₄(0001) with 6.0 F and 6.0 NH per nm². The surface had already been through (*N)₂(*NH)SiF + HF(g) → (*N)₂SiF₂···*NH₂. Then came (*N)₂SiF₂ + HF(g) → (*N)SiF₃ + *NH. Each earlier step gave the lowest such product that a search found, whatever its barrier.", "molecules": ["HF, hydrogen fluoride"], "series": [{"series": "A molecule breaks one of a surface atom's bonds (the proton's relay: none; the surface: β-Si₃N₄(0001) with 6.0 F and 6.0 NH per nm²; the site: 1; the bond: to *N (a back bond); the atom's end groups: F₃; the atom's bonds to the solid: 1; the earlier steps: 2 × HF)", "what_changes": "the etchant", "here": "HF"}, {"series": "A molecule breaks one of a surface atom's bonds (the etchant: HF; the surface: β-Si₃N₄(0001) with 6.0 F and 6.0 NH per nm²; the site: 1; the bond: to *N (a back bond); the atom's end groups: F₃; the atom's bonds to the solid: 1; the earlier steps: 2 × HF)", "what_changes": "the proton's relay", "here": "none"}, {"series": "A molecule breaks one of a surface atom's bonds (the etchant: HF; the proton's relay: none; the atom's end groups: F₃; the atom's bonds to the solid: 1; the earlier steps: 2 × HF; the kind of bond: one to the solid)", "what_changes": "the surface and its site", "here": "β-Si₃N₄(0001) with 6.0 F and 6.0 NH per nm²; site 1; (*N)SiF₃; bond to *N (a back bond)"}, {"series": "A molecule breaks one of a surface atom's bonds (the etchant: HF; the proton's relay: none; the surface: β-Si₃N₄(0001) with 6.0 F and 6.0 NH per nm²; the site: 1; the atom's end groups at first: F; the kind of bond: one to the solid; the earlier steps' gas: HF)", "what_changes": "the number of earlier steps on that atom, and where an atom has unlike bonds the one that breaks", "here": "2, (*N)SiF₃, bond to *N (a back bond)"}, {"series": "A molecule breaks one of a surface atom's bonds (the etchant: HX; the proton's relay: none; the surface: β-Si₃N₄(0001) with 6.0 X and 6.0 NH per nm²; the site: 1; the bond: to *N (a back bond); the atom's end groups: X₃; the atom's bonds to the solid: 1; the earlier steps: 2 × HX)", "what_changes": "the halogen X", "here": "F"}], "method": {"slab": "The slab was cut from the bulk crystal, with five atomic planes. Its lowest layers are held at the bulk's places, and their cut bonds are capped with H. Its top was annealed with the learned potential PET-MAD-S 1.6, and r²SCAN+rVV10 then chose among several forms. For this record DFT relaxed all but the 60 held atoms of the slab's 145 (Si₄₅N₆₀H₂₉F₁₁), in a periodic cell of 13.16 by 13.16 Å at 120° (1.50 nm²) that is 25 Å high. The cell's sides and the held atoms' places were set beforehand, with our DFT code, another plane-wave PAW code.", "dft": "Plane-wave PAW DFT in VASP 6.6.1, with a cutoff of 500 eV, the Γ point alone, Gaussian smearing of 0.01 eV and a dipole correction. Each gas is one molecule in a box, at the same cutoff. The PAW datasets are VASP's F_GW_new, H_GW, N_GW_new and Si, whose projectors are applied in real space on slabs. Structures were converged on r²SCAN+rVV10's own forces, to 0.03 eV/Å unless a doubt says otherwise, by our optimiser, in which a learned potential only chooses the next point. Each energy is then a single point from a fresh start, with its total moment held at a whole number. Where a closed shell on a slab had orbitals that polarise easily, or a narrow gap, a start with opposed moments was tried too, and a triplet if that won, if the gap was narrow or, in r²SCAN+rVV10, if one atom had filled and empty levels close together. A molecule with a small gap was tried at other total moments. Other methods began from r²SCAN+rVV10's moments, and on a slab kept an open shell's total. The lowest state is given, and that search can miss a lower one. The values in HSE06-D3(BJ), rev-vdW-DF2 and RPBE are such single points on r²SCAN+rVV10's structures, and not those methods' own minima or saddles. RPBE has no dispersion term, so can put a state that dispersion binds, as it does a large adsorbed molecule, far too high. Short launches in RPBE start each run, seed its spins, and print the charges of r²SCAN+rVV10's orbitals, which they then hold still. Their energies and forces, of which VASP can warn, aren't used. HSE06's exact exchange is on VASP's coarser grid (PRECFOCK = Fast), which by an estimate puts about 1% of such cases off by 0.02 to 0.05 eV, or over 10% of a small value.", "search": "Paths were searched with the potential PET-MAD (PET-MAD-S 1.6, learned from r²SCAN without spin), with D3(BJ) added. From 1 choice of reacting atoms it relaxed 98 poses with the bonds half made, tried to climb from 4 of them to saddles, and drove the bonds from 10 other starts, and found 14 paths, repeats included. 2 of the lowest paths were then tried in DFT. The record gives one that runs downhill from the gas if there is one, and otherwise the lowest, preferring those without side reactions. Each saddle has a negative curvature in DFT, and was followed down on both sides. A lower path, or another reaction altogether, may exist. Any barrier between the gas and the path's start wasn't searched for in DFT. Beside those counts, a second search from 23 new starts, with another learned potential, offered DFT one further path. The path that is given came from it. The lowest product was also sought by a second search, from new starts. Adsorbed forms were then sought again, by 113 relaxations on PET-MAD, this time also keeping those in which a proton passes to a base. Some began on the nearby NH₂ groups, which was only tried for hydrogen halides. DFT relaxed none of the new forms.", "clusters": "A value “on a cluster” is the slab's in HSE06-D3(BJ), plus the named method's less HSE06-D3(BJ)'s on H7F4NSi3, which is cut from each structure around the reacting atoms, with H on its 6 cut bonds. A gas is its own cluster. Those runs are PySCF's, all-electron and scalar-relativistic (X2C), with density fitting and no counterpoise correction. The functionals are in x2c-TZVPPall with added diffuse functions, and the VV10 and rVV10 terms are evaluated on densities that were converged without them. CCSD(T) is on restricted Hartree–Fock orbitals in x2c-TZVPPall, with a frozen core, and without the empty natural orbitals that MP2 and HSE06 hardly fill. MP2 adds those orbitals and the step to x2c-QZVPPall with diffuse functions, without extrapolating. Whatever the cluster leaves out, such as most of a molecule's binding by dispersion, stays the hybrid's. As a test of the cut, the change from r²SCAN+rVV10 to HSE06-D3(BJ) in the barrier differs by 0.01 eV between cluster and slab, or 1% of that value. In six steps of deposition, ωB97M-V's values on a cluster lay a mean 0.07 eV (6%) from its values on the whole slab in our DFT code, mostly binding more, and 0.19 eV (25%) for one adsorption.", "zero_point_terms": "They are harmonic, from the vibrations of 9 atoms at and around the reacting bonds, with all the others held. DFT's are from central differences of 0.03 Å, which soften the turning of an X–H, so that a free H₂'s or HF's reads up to about 200i cm⁻¹. "}, "known_errors": ["Where 17 saddles from the same search were set against experiments, mostly for small molecules on silicon and metals, r²SCAN+rVV10's energy from the gas was off by 0.38 eV on average (70% of their mean size), and too low in 16. Against seven measured activation energies of eliminations from silanes, halodisilanes and germanes in the gas, r²SCAN+rVV10 with zero-point terms was off by 0.18 eV on average (8%), and missed our mark on the changes between like reactions (0.28 eV off, or about 100% of their mean size). On those molecules ωB97M-V (7%) and CCSD(T) (5%) met our marks. The highest step of one atom's removal didn't predict the measured activation energies of eight whole etches of Si and SiO₂, and missed our mark. Three of those, all by halogens or their atoms, had a stage for which no path to a stable product was found, and the other five were off by 0.8 eV on average (about 80%). These checks, and any counts of repeated searches, are from calculations in our DFT code, another code. The quickest 26 of 28 steps that were searched afresh in both codes had the same sort of outcome, though in one a search found only a part of the path. Their r²SCAN+rVV10 barriers and other energies differed by a mean 0.018 eV (under 2%), and by at most 0.05 eV but for two reaction energies (0.13 and 0.28 eV), whose searches probably found different products. The other 2 weren't compared.", "In a random 44 steps with a whole barrier, a harder search from another seed moved that by a mean 0.04 eV (3%), and lowered no highest saddle by over 0.05 eV, but in two it found only a barrier 0.3 or 0.5 eV (5 or 48%) higher. Of eight with a partial or stray path, it lowered one by 1.05 eV (75% of those barriers' mean). Of 11 with no barrier, it gave a saddle in one. ", "Energies are electronic ones, extrapolated to no smearing, with no zero-point, thermal or entropy terms and no spin–orbit coupling. They hold for this slab and coverage, and the slab's size wasn't varied for this case.", "A lower adsorbed form may still lie nearby. ", "A surface that earlier steps prepared may not be in its lowest form. "], "reacting_bonds": {"mechanism_searched": "The reacting Si atom gains F, and the N atom from which it parts gains H.", "site_and_mechanism": "directly", "bonds_to_form": ["Si85–F146", "N94–H147"], "bonds_to_break": ["F146–H147", "Si85–N94"]}, "outcome": "Two saddles were found on the path.", "values": [{"quantity": "barrier", "definition": "The energy of saddle 1 less that of the path's start. It's the path's largest rise from a minimum to a later saddle.", "eV": {"r²SCAN+rVV10": 1.12, "CCSD(T) on a cluster": 1.37, "HSE06-D3(BJ)": 1.24, "rev-vdW-DF2": 1.07, "RPBE": 1.18, "ωB97M-V on a cluster": 1.28}, "agreement": "The slab's 3 methods with dispersion span 0.17 eV, or 15% of r²SCAN+rVV10's value.", "zero_point_term_to_add_eV": {"r²SCAN+rVV10": -0.06}}, {"quantity": "saddle's energy from the gas", "definition": "The energy of saddle 1 less that of the reactants apart. It's negative where the saddle lies below the gas's level.", "eV": {"r²SCAN+rVV10": 0.75, "CCSD(T) on a cluster": 1.09, "HSE06-D3(BJ)": 0.94, "rev-vdW-DF2": 0.77, "RPBE": 1.13, "ωB97M-V on a cluster": 0.97}, "agreement": "The slab's 3 methods with dispersion agree on the sign, and span 0.19 eV, or 25% of r²SCAN+rVV10's value. RPBE, without dispersion, has the same sign as r²SCAN+rVV10.", "zero_point_term_to_add_eV": {"r²SCAN+rVV10": 0.0}}, {"quantity": "reverse barrier", "definition": "The energy of saddle 1 less that of the path's end. It's the largest such rise on the way back from the path's end.", "eV": {"r²SCAN+rVV10": 1.8, "CCSD(T) on a cluster": 2.13, "HSE06-D3(BJ)": 1.93, "rev-vdW-DF2": 1.76, "RPBE": 2.26, "ωB97M-V on a cluster": 1.98}, "agreement": "The slab's 3 methods with dispersion span 0.17 eV, or 9% of r²SCAN+rVV10's value.", "zero_point_term_to_add_eV": {"r²SCAN+rVV10": -0.1}}, {"quantity": "adsorption energy", "definition": "The energy of the path's start less that of the reactants apart. It's negative where the gas binds, before it reacts. Only places near the reacting sites were searched.", "eV": {"r²SCAN+rVV10": -0.37, "CCSD(T) on a cluster": -0.28, "HSE06-D3(BJ)": -0.29, "rev-vdW-DF2": -0.3, "RPBE": -0.05, "ωB97M-V on a cluster": -0.31}, "agreement": "The slab's 3 methods with dispersion agree on the sign, and span 0.08 eV, or 22% of r²SCAN+rVV10's value. RPBE, without dispersion, has the same sign as r²SCAN+rVV10.", "zero_point_term_to_add_eV": {"r²SCAN+rVV10": 0.06}}, {"quantity": "reaction energy", "definition": "The energy of the products apart less that of the reactants apart. It's negative where the step releases energy. The surface after was relaxed from this path's end, and may not be in its lowest form.", "eV": {"r²SCAN+rVV10": -0.77, "CCSD(T) on a cluster": -0.79, "HSE06-D3(BJ)": -0.72, "rev-vdW-DF2": -0.79, "RPBE": -1.35, "ωB97M-V on a cluster": -0.75}, "agreement": "The slab's 3 methods with dispersion agree on the sign, and span 0.07 eV, or 9% of r²SCAN+rVV10's value. RPBE, without dispersion, has the same sign as r²SCAN+rVV10.", "zero_point_term_to_add_eV": {"r²SCAN+rVV10": 0.08}}, {"quantity": "reaction energy before anything leaves", "definition": "The energy of the path's end less that of the reactants apart.", "eV": {"r²SCAN+rVV10": -1.05, "CCSD(T) on a cluster": -1.04, "HSE06-D3(BJ)": -0.99, "rev-vdW-DF2": -0.99, "RPBE": -1.13, "ωB97M-V on a cluster": -1.01}, "agreement": "The slab's 3 methods with dispersion agree on the sign, and span 0.06 eV, or 6% of r²SCAN+rVV10's value. RPBE, without dispersion, has the same sign as r²SCAN+rVV10.", "zero_point_term_to_add_eV": {"r²SCAN+rVV10": 0.1}}, {"quantity": "desorption energy of what leaves", "definition": "The energy of the products apart less that of the path's end. It includes the surface's relaxation afterwards, and no barrier to it was searched for.", "eV": {"r²SCAN+rVV10": 0.28, "CCSD(T) on a cluster": 0.24, "HSE06-D3(BJ)": 0.27, "rev-vdW-DF2": 0.2, "RPBE": -0.22, "ωB97M-V on a cluster": 0.26}, "agreement": "The slab's 3 methods with dispersion agree on the sign, and span 0.08 eV, or 29% of r²SCAN+rVV10's value. RPBE, without dispersion, has the opposite sign to r²SCAN+rVV10.", "zero_point_term_to_add_eV": {"r²SCAN+rVV10": -0.02}}], "rate_constants": {"about": "log₁₀ of rates in s⁻¹ over one saddle at one site, by harmonic transition-state theory. Each takes its method's energies, and r²SCAN+rVV10's quantum vibrations of the atoms that the zero-point terms cover, with those under 50 cm⁻¹ raised to that. The spread is that of the methods with dispersion. It isn't the whole error, since tunnelling, other paths, anharmonic motion and the other atoms' entropy are left out. None is given where a barrier is too low for the theory, or from a molecule that the method binds by under 3kT. They haven't been checked against measurements, and aren't rates of growth or etching.", "tables": [{"of": "From the gas over saddle 1. It's for a free site and an ideal gas at 1 Torr, and holds while adsorbed molecules mostly desorb again. None is given where they would mostly fill the site.", "rates": [{"celsius": 25, "log10_per_second": {"r²SCAN+rVV10": -10.0, "CCSD(T) on a cluster": -15.8, "HSE06-D3(BJ)": -13.3, "rev-vdW-DF2": -10.3, "RPBE": -16.4, "ωB97M-V on a cluster": -13.7}, "spread_in_decades": 5.8}, {"celsius": 250, "log10_per_second": {"r²SCAN+rVV10": -4.7, "CCSD(T) on a cluster": -8.1, "HSE06-D3(BJ)": -6.6, "rev-vdW-DF2": -4.9, "RPBE": -8.4, "ωB97M-V on a cluster": -6.9}, "spread_in_decades": 3.4}, {"celsius": 600, "log10_per_second": {"r²SCAN+rVV10": -1.9, "CCSD(T) on a cluster": -3.9, "HSE06-D3(BJ)": -3.0, "rev-vdW-DF2": -2.0, "RPBE": -4.1, "ωB97M-V on a cluster": -3.2}, "spread_in_decades": 2.0}]}, {"of": "From the path's start over saddle 1. The molecule can desorb instead, so this doesn't rank gases by how readily they react.", "rates": [{"celsius": 25, "log10_per_second": {"r²SCAN+rVV10": -6.2, "CCSD(T) on a cluster": -10.5, "HSE06-D3(BJ)": -8.2, "rev-vdW-DF2": -5.4, "RPBE": null, "ωB97M-V on a cluster": -8.9}, "spread_in_decades": 5.1}, {"celsius": 250, "log10_per_second": {"r²SCAN+rVV10": 1.3, "CCSD(T) on a cluster": -1.2, "HSE06-D3(BJ)": 0.1, "rev-vdW-DF2": 1.8, "RPBE": null, "ωB97M-V on a cluster": -0.3}, "spread_in_decades": 3.0}, {"celsius": 600, "log10_per_second": {"r²SCAN+rVV10": 5.3, "CCSD(T) on a cluster": null, "HSE06-D3(BJ)": 4.6, "rev-vdW-DF2": 5.5, "RPBE": null, "ωB97M-V on a cluster": 4.3}}]}, {"of": "Backwards from the path's end over saddle 1. The molecule can desorb instead, so this doesn't rank gases by how readily they react.", "rates": [{"celsius": 25, "log10_per_second": {"r²SCAN+rVV10": -17.7, "CCSD(T) on a cluster": -23.3, "HSE06-D3(BJ)": -19.9, "rev-vdW-DF2": -17.0, "RPBE": null, "ωB97M-V on a cluster": -20.7}, "spread_in_decades": 6.3}, {"celsius": 250, "log10_per_second": {"r²SCAN+rVV10": -5.4, "CCSD(T) on a cluster": -8.6, "HSE06-D3(BJ)": -6.7, "rev-vdW-DF2": -5.1, "RPBE": null, "ωB97M-V on a cluster": -7.2}, "spread_in_decades": 3.5}, {"celsius": 600, "log10_per_second": {"r²SCAN+rVV10": 1.1, "CCSD(T) on a cluster": null, "HSE06-D3(BJ)": 0.3, "rev-vdW-DF2": null, "RPBE": null, "ωB97M-V on a cluster": 0.0}}]}]}, "notes": ["A separate search over sites and conformers found no product of this equation alone that lies more than 0.05 eV below this path's."], "states": {"about": "All of these are r²SCAN+rVV10's, unless a key names another method. An atom's number is its place in the cell, and a bonded neighbour is any atom within about 1.3 times the sum of the covalent radii, which at a saddle can be a mere contact. Energies count from the surface before the step, with any arriving gas far away. An imaginary wavenumber is from DFT's curvature along a direction that the optimiser's model gave, so its size is roughly a lower limit. Stiff vibrations are the harmonic ones above 1300 cm⁻¹, of the atoms around the reacting bonds alone. A slab's gap and edges are those of the whole thin slab at its k-points, surface states and underside included, so they aren't the material's own. Where a molecule has no bound empty level, its LUMO is a state of its box. The dipole is the whole cell's, and is positive where its positive end is on top. Bader's charges are from VASP's smooth valence density, in basins that critic2 found, and in tests lay up to 0.23 e from those of our DFT code (about 6% of Si's, and 10% of H's). ", "in_order": [{"state": "the surface before the step", "is": "a minimum", "lengths_Å": {"Si85–N94": 1.7}, "bonded_neighbours_Å": {"Si85": "F133 1.57, F144 1.58, F142 1.59, N94 1.70", "N94": "Si85 1.70, Si91 1.74, Si88 1.75"}, "bader_charges_e": {"Si85": 3.23, "N94": -2.31}, "gap_eV": {"r²SCAN+rVV10": 4.62, "HSE06-D3(BJ)": 4.99}, "band_edges_from_the_vacuum_eV": {"r²SCAN+rVV10": {"highest_filled": -6.38, "lowest_empty": -1.76}, "HSE06-D3(BJ)": {"highest_filled": -7.04, "lowest_empty": -2.06}}, "dipole_e_Å": -1.03}, {"state": "the arriving gas", "is": "a molecule of HF", "lengths_Å": {"F146–H147": 0.92}, "stiff_vibrations_per_cm": [4055], "bonded_neighbours_Å": {"F146": "H147 0.92", "H147": "F146 0.92"}, "bader_charges_e": {"F146": -0.77, "H147": 0.77}, "homo_lumo_gap_eV": {"r²SCAN+rVV10": 9.72, "HSE06-D3(BJ)": 10.73}}, {"state": "the path's start", "is": "a minimum", "energy_eV": -0.37, "lengths_Å": {"Si85–F146": 3.57, "N94–H147": 2.96, "F146–H147": 0.93, "Si85–N94": 1.7}, "stiff_vibrations_per_cm": [3803], "bonded_neighbours_Å": {"Si85": "F133 1.57, F144 1.58, F142 1.59, N94 1.70", "N94": "Si85 1.70, Si91 1.75, Si88 1.75", "F146": "H147 0.93", "H147": "F146 0.93"}, "bader_charges_e": {"Si85": 3.23, "N94": -2.31, "F146": -0.8, "H147": 0.8, "sum over the atoms from the gas": -0.01}, "gap_eV": {"r²SCAN+rVV10": 4.62, "HSE06-D3(BJ)": 4.99}, "dipole_e_Å": -1.14}, {"state": "saddle 1", "is": "a saddle", "energy_eV": 0.75, "lengths_Å": {"Si85–F146": 1.94, "N94–H147": 1.32, "F146–H147": 1.15, "Si85–N94": 1.82}, "angles_deg": {"H147–F146–Si85": 72, "N94–Si85–F146": 75, "F146–H147–N94": 137, "Si85–N94–H147": 74}, "imaginary_wavenumber_per_cm": 756, "stiff_vibrations_per_cm": [1820], "bonded_neighbours_Å": {"Si85": "F133 1.57, F144 1.59, F142 1.63, F146 1.94, N94 1.82", "N94": "H147 1.32, Si88 1.79, Si91 1.79, Si85 1.82", "F146": "H147 1.15, Si85 1.94", "H147": "F146 1.15, N94 1.32"}, "bader_charges_e": {"Si85": 3.25, "N94": -2.19, "F146": -0.77, "H147": 0.6}, "gap_eV": {"r²SCAN+rVV10": 4.61, "HSE06-D3(BJ)": 4.98}, "dipole_e_Å": -1.27}, {"state": "intermediate 1", "is": "a minimum", "energy_eV": 0.15, "lengths_Å": {"Si85–F146": 1.65, "N94–H147": 1.03, "F146–H147": 1.91, "Si85–N94": 1.94}}, {"state": "saddle 2", "is": "a saddle", "energy_eV": 0.26, "lengths_Å": {"Si85–F146": 1.61, "N94–H147": 1.03, "F146–H147": 2.04, "Si85–N94": 2.12}, "angles_deg": {"H147–F146–Si85": 78, "N94–Si85–F146": 81, "F146–H147–N94": 101, "Si85–N94–H147": 87}, "stiff_vibrations_per_cm": [3310], "bonded_neighbours_Å": {"Si85": "F144 1.59, F133 1.60, F146 1.61, F142 1.63, N94 2.12", "N94": "H147 1.03, Si88 1.81, Si91 1.82, Si85 2.12", "F146": "Si85 1.61", "H147": "N94 1.03"}, "bader_charges_e": {"Si85": 3.26, "N94": -1.96, "F146": -0.83, "H147": 0.46}, "gap_eV": {"r²SCAN+rVV10": 4.61, "HSE06-D3(BJ)": 5.01}, "dipole_e_Å": -1.37}, {"state": "the path's end", "is": "a minimum", "energy_eV": -1.05, "lengths_Å": {"Si85–F146": 1.56, "N94–H147": 1.01, "F146–H147": 3.05, "Si85–N94": 3.49}, "stiff_vibrations_per_cm": [3513], "bonded_neighbours_Å": {"Si85": "F146 1.56, F133 1.56, F144 1.56, F142 1.57", "N94": "H147 1.01, Si91 1.70, Si88 1.70", "F146": "Si85 1.56", "H147": "N94 1.01"}, "bader_charges_e": {"Si85": 3.29, "N94": -2.02, "F146": -0.82, "H147": 0.48}, "gap_eV": {"r²SCAN+rVV10": 4.64, "HSE06-D3(BJ)": 5.03}, "dipole_e_Å": -0.74}, {"state": "the surface after the step", "is": "a minimum", "lengths_Å": {"N94–H147": 1.01}, "stiff_vibrations_per_cm": [3555], "bonded_neighbours_Å": {"N94": "H147 1.01, Si91 1.70, Si88 1.70", "H147": "N94 1.01"}, "bader_charges_e": {"N94": -2.0, "H147": 0.47}, "gap_eV": {"r²SCAN+rVV10": 4.61, "HSE06-D3(BJ)": 5.03}, "band_edges_from_the_vacuum_eV": {"r²SCAN+rVV10": {"highest_filled": -6.08, "lowest_empty": -1.47}, "HSE06-D3(BJ)": {"highest_filled": -6.73, "lowest_empty": -1.7}}, "dipole_e_Å": -0.78}, {"state": "the leaving gas", "is": "a molecule of SiF₄", "lengths_Å": {"Si85–F146": 1.56}, "bonded_neighbours_Å": {"Si85": "F144 1.56, F142 1.56, F133 1.56, F146 1.56", "F146": "Si85 1.56"}, "bader_charges_e": {"Si85": 3.3, "F146": -0.82}, "homo_lumo_gap_eV": {"r²SCAN+rVV10": 10.5, "HSE06-D3(BJ)": 11.51}}]}, "structures": {"about": "Positions in Å of the reacting groups and the atoms that hold them, with the vacuum along +z. The minima and saddles are r²SCAN+rVV10's. The slab is periodic in its plane, so two bonded atoms may be printed a cell apart.", "the path's start": "Si85 2.00 2.93 14.83; Si88 3.96 4.05 13.02; Si91 1.16 5.19 13.03; N94 2.28 3.94 13.49; F133 0.68 3.12 15.64; F142 2.11 1.39 14.49; F144 3.19 3.14 15.86; F146 2.98 6.24 15.77; H147 3.63 5.62 15.51", "saddle 1": "Si85 2.12 2.92 15.09; Si88 4.03 4.05 13.05; Si91 1.13 5.17 13.03; N94 2.36 4.06 13.70; F133 0.74 2.82 15.83; F142 2.05 1.49 14.32; F144 3.48 2.58 15.84; F146 2.32 4.67 15.91; H147 2.49 4.79 14.78", "saddle 2": "Si85 2.09 2.72 15.36; Si88 4.04 4.04 13.07; Si91 1.11 5.18 13.04; N94 2.38 4.09 13.77; F133 1.22 1.76 16.30; F142 2.14 1.58 14.20; F144 3.62 2.69 15.81; F146 1.54 4.06 16.07; H147 2.59 4.80 14.49", "the path's end": "Si85 2.34 2.10 16.28; Si88 3.92 4.04 13.02; Si91 1.14 5.20 13.02; N94 2.24 3.95 13.32; F133 2.30 1.12 17.49; F142 2.10 1.28 14.97; F144 3.75 2.77 16.19; F146 1.22 3.17 16.45; H147 1.78 3.06 13.45"}, "notes_on_the_results": {"doubts": ["The crystal's own narrow channels run straight through the slab, to its held back. Its lowest empty level lies at its back."]}, "run_times": ["search for the lowest product with the learned potential PET-MAD and D3(BJ), 4 runs (143 to 147 atoms): 277 to 757 s each on 16 vCPUs (AMD EPYC).", "relaxations with the learned potential PET-MAD and D3(BJ) (145 atoms): 640 s on 8 vCPUs (AMD EPYC).", "search for the step's paths with the learned potential PET-MAD and D3(BJ) (147 atoms): 1,852 s on 16 vCPUs (AMD EPYC).", "starts for a second search with the learned potential PET-MAD and D3(BJ) (147 atoms): 340 s on 8 vCPUs (AMD EPYC).", "searches for saddles and their ends with a learned potential, and not DFT (147 atoms): 55 s on one shared H100.", "single points on a second search's paths with the learned potential PET-MAD and D3(BJ) (147 atoms): 94 s on 4 vCPUs (AMD EPYC).", "first guesses at the step's saddles with the learned potential PET-MAD and D3(BJ) (147 atoms): 451 s on 16 vCPUs (AMD EPYC).", "relaxations with a learned potential, and not DFT (142 atoms): 27 s on one shared H100.", "checks of the proposed structures with the learned potential PET-MAD and D3(BJ) (147 atoms): 45 s on 8 vCPUs (AMD EPYC).", "search for adsorbed complexes with the learned potential PET-MAD and D3(BJ) (147 atoms): 891 s on 16 vCPUs (AMD EPYC).", "single points of a molecule or a capped cluster in HSE06-D3(BJ), ωB97M-V, r²SCAN+rVV10, in a triple-zeta basis, in PySCF, 8 runs (2 to 15 atoms): 10 to 143 s each on 8 vCPUs (AMD EPYC, Intel Xeon).", "CCSD(T) of a molecule or a capped cluster in a triple-zeta basis, with MP2 in a quadruple-zeta one, in PySCF, 5 runs (13 to 15 atoms): 199 to 519 s each on 16 vCPUs (AMD EPYC).", "CCSD(T) of a molecule or a capped cluster in a triple-zeta basis, with MP2 in a quadruple-zeta one, in PySCF, 3 runs (2 to 10 atoms): 10 to 35 s each on 8 vCPUs (AMD EPYC, Intel Xeon)."]}